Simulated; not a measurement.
{"formula": "Fe3Al2Si3", "space_group": "P-1", "property": "electronic permittivity and Born charges", "method": {"name": "HSE06 perturbation theory, with the ions held, on the structure from r²SCAN", "program": "dft", "known_error": "In our tests of HSE06 on 19 crystals without moments, the electronic permittivity was typically 2% from the measured one, and at worst 35% too low."}, "notes": ["The structure's stability wasn't tested in HSE06.", "The remaining notes are on the crystal's structure and ground state.", "In an intermetallic compound, boride, carbide or silicide of a transition metal, the gap in r²SCAN can be too wide as well as too narrow."], "caution": "Some of these results are doubtful; see the notes after them.", "structure": {"cell": {"a": 4.561, "b": 6.27, "c": 7.392, "alpha": 101.85, "beta": 106.78, "gamma": 100.58}, "sites": [["Fe", "2i", 0.0393, 0.2914, 0.4143], ["Fe", "2i", 0.1345, 0.3181, 0.0569], ["Fe", "2i", 0.3645, 0.028, 0.2328], ["Al", "2i", 0.0503, 0.6443, 0.272], ["Al", "2i", 0.4135, 0.6749, 0.0512], ["Si", "2i", 0.1802, 0.9771, 0.8876], ["Si", "2i", 0.2752, 0.0411, 0.5322], ["Si", "2i", 0.4582, 0.587, 0.6521]], "relaxed_in": "r²SCAN", "starting_structure": "a measured one from the Crystallography Open Database"}, "values": {"electronic_permittivity": null, "refractive_index": null, "principal_refractive_indices": null, "birefringence": null, "reflectance_below_the_gap": null, "electronic_polarisability_Å3_per_formula_unit": null, "electronic_permittivity_tensor": null, "born_charges_e": null}, "ground_state": {"method": "r²SCAN", "program": "dft", "energy_above_hull_meV_per_atom": 0, "magnetic_order": "none"}, "notes_on_the_results": {"notes": ["The numbers that follow are only as calculated, and are too unsure to count as results. The response to a field didn't converge with the k-points of our usual mesh, and no finer one was run.", "Electronic permittivity ε∞, with the ions held: principal values of 17.42, 18.94 and 21.17, with a mean of 19.18. Well below the gap and above the vibrations, the mean gives a refractive index of 4.379, and the birefringence is 0.428.", "Born charges in e, as means over directions, with their range over an element's sites: Fe −5.95 to −5.30, Al +2.85 to +3.28, Si +3.27 to +4.03.", "Where the gap without exact exchange is narrow or closed, as it is here, HSE06's electronic permittivity can be far off."]}, "run_times": {"this_property": ["HSE06 single point (16 atoms, 45 k-points): 75 s on 16 vCPUs (AMD EPYC).", "HSE06 DFPT permittivity and Born charges with their ground state (16 atoms, 45 k-points): 14 min on 16 vCPUs (AMD EPYC).", "Together these used 4.1 vCPU-hours."]}}